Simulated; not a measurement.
{"formula": "Ir6Al2B", "space_group": "Fm-3m", "property": "relaxed structure and formation energy", "method": {"name": "r²SCAN", "program": "our DFT code", "known_error": "On alloys and other crystals with few anions or none in our tests, it missed measured formation enthalpies by 0.05 eV per atom and volumes by 1.5% on average. Its competing phases and elements may have used any of our builds. Put on one zero, their energies agreed within 0.13 meV per atom in nine of ten, but about one magnetic run in fifty ended in another state."}, "notes": ["A learned potential took the relaxation's first steps, and DFT finished it. No distortion of lower symmetry was looked for, except any that an order of spins or orbitals brings, so the crystal may be unstable against one.", "The values with spin–orbit coupling rest on a further run, with no atom moved. All the others leave it out. In our tests on six compounds, our DFT code and VASP differed by 0.01 eV per atom on average in the coupling's effect on the formation energy.", "The hull is built from a list of measured and predicted phases of these elements, in the same method. Most of those were relaxed by a learned potential and then loosely by DFT, which in a few left the potential's cell as it was.", "In our tests the cohesive energies of 22 transition metals missed by 0.4 eV per atom on average, and a compound carries its elements' errors in proportion.", "The states at the Fermi level are averaged over about 0.1 eV.", "The formation energy is relative to fcc Ir, fcc Al and α-rhombohedral B.", "Our list of phases has no other structure of this formula, so none was compared."], "values": {"formation_energy_eV_per_atom": -0.442, "energy_above_hull_meV_per_atom": 87, "cohesive_energy_eV_per_atom": 6.68, "band_gap_eV": 0.0, "states_at_fermi_level_per_eV_per_atom": 0.45, "unenhanced_sommerfeld_coefficient_mJ_per_K2_per_mol_of_atoms": 1.05, "density_g_per_cm3": 16.6, "volume_Å3_per_atom": 13.53, "magnetic_order": "none", "formation_energy_with_spin_orbit_eV_per_atom": -0.412, "band_gap_with_spin_orbit_eV": 0.0, "states_at_fermi_level_with_spin_orbit_per_eV_per_atom": 0.56, "dimensions_of_bonding": 3, "is_polar": false, "nearest_neighbours_Å": {"Ir–B": 2.03, "Ir–Al": 2.78}, "neighbours": {"Ir": "1 B at 2.03 Å, 8 Ir (4 at 2.69 and 4 at 2.88 Å) and 4 Al at 2.78 Å", "Al": "12 Ir at 2.78 Å [cuboctahedron]", "B": "6 Ir at 2.03 Å [BIr₆ octahedron]"}, "shortest_distances_of_other_pairs_Å": {"Al–Al": 3.93}, "lowest_mixture_of_other_formulas": [{"formula": "IrAl", "space_group": "Pm-3m", "share_of_atoms": 0.444, "formation_energy_eV_per_atom": -1.037, "structure_is_from": "the Materials Project"}, {"formula": "Ir2B", "space_group": "P2_1/m", "share_of_atoms": 0.333, "formation_energy_eV_per_atom": -0.202, "structure_is_from": "our own calculations"}, {"formula": "Ir", "share_of_atoms": 0.222}], "energy_above_that_mixture_meV_per_atom": 87}, "structure": {"cell": {"a": 7.869}, "sites": [["Ir", "24e", 0.2585, 0, 0], ["Al", "8c", 0.25, 0.25, 0.25], ["B", "4a", 0, 0, 0]], "relaxed_in": "r²SCAN", "before_relaxation": {"source": "a calculated one from the Alexandria database", "space_group": "Fm-3m", "cell": {"a": 7.936}, "sites": [["Ir", "24e", 0.2588, 0, 0], ["Al", "8c", 0.25, 0.25, 0.25], ["B", "4a", 0, 0, 0]]}}, "notes_on_the_results": {"notes": ["No lower state came from starting with parallel spins."]}, "run_times": {"relaxation_and_ground_state": ["The learned potential PET-MAD, first guess at the structure, which DFT may not use (9 atoms): 20 s on 4 vCPUs (Intel Xeon).", "Our DFT code, r²SCAN single point, 5 runs (9 atoms): from 3 s (7×7×7 k-mesh, light settings) to 10 s (7×7×7 k-mesh, spin-polarised, light settings) on 4 vCPUs, summing to 33 s.", "Our DFT code, r²SCAN relaxation (9 atoms, 7×7×7 k-mesh, 5 steps): 12 s on 4 vCPUs (Intel Xeon).", "Our DFT code, r²SCAN single point with band energies (9 atoms, 7×7×7 k-mesh, bands at 72 k-points): 14 s on 4 vCPUs (Intel Xeon).", "Our DFT code, r²SCAN single point with density of states (9 atoms, 6×6×6 k-mesh, 12×12×12 k-mesh for the density of states): 17 s on 4 vCPUs (Intel Xeon).", "Our DFT code, r²SCAN+SOC single point with density of states (9 atoms, 6×6×6 k-mesh, 12×12×12 k-mesh for the density of states): 7 s on 16 vCPUs (AMD EPYC).", "Together these used 8.3 vCPU-minutes."]}}